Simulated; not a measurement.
{"formula": "CeTiV2O6", "space_group": "P1", "property": "band gap", "method": {"name": "HSE06, without phonons or spin–orbit coupling", "program": "dft", "known_error": "In our tests on 44 magnetic insulators of 3d metals, HSE06 missed the measured gap, mostly an edge of absorption, by 0.7 eV on average, and was usually too wide."}, "notes": ["Whether the gap is direct is judged in the zone of the magnetic cell, which is twice as large as the crystal's primitive cell and folds its bands.", "HSE06 can hold up moments and open a false gap in a compound that is really a metal, as many with one d electron or a mixed valence are.", "The remaining notes are on the crystal's structure and ground state.", "r²SCAN+U can choose the wrong magnetic order, or give one to a crystal that really has none.", "With a U, an order of the d orbitals can distort a crystal far more than it really does."], "caution": "The crystal's structure or ground state is in some doubt; see the notes after the results.", "structure": {"cell": {"a": 5.271, "b": 5.29, "c": 5.642, "alpha": 117.17, "beta": 90.62, "gamma": 119.18}, "sites": [["Ce", "1a", 0, 0, 0], ["Ti", "1a", 0.5207, 0.0426, 0.5664], ["V", "1a", 0.2118, 0.4379, 0.6537], ["V", "1a", 0.722, 0.4514, 0.1758], ["O", "1a", 0.1443, 0.5958, 0.4048], ["O", "1a", 0.3777, 0.3145, 0.8635], ["O", "1a", 0.4485, 0.2618, 0.4019], ["O", "1a", 0.5526, 0.9392, 0.8678], ["O", "1a", 0.8062, 0.9498, 0.4031], ["O", "1a", 0.9327, 0.4827, 0.8635]], "relaxed_in": "r²SCAN+U (U = 1 eV on Ce, 1.4 eV on Ti and 1 eV on V)", "starting_structure": "a calculated one from the Alexandria database"}, "values": {"band_gap_eV": 2.03, "gap_type": "indirect", "least_direct_gap_eV": 2.06, "sizes_of_the_largest_moments_within_atomic_spheres_μB": {"V": 2.11, "Ce": 0.94}}, "ground_state": {"method": "r²SCAN+U", "program": "dft", "energy_above_hull_meV_per_atom": 75, "band_gap_eV": 0.65, "magnetic_order": "antiferromagnetic"}, "notes_on_the_results": {"notes": ["The remaining notes are on the crystal's structure and ground state.", "The crystal's relaxation began in space group R3 with 10 atoms in the primitive cell, and didn't keep that symmetry."]}, "run_times": {"this_property": ["HSE06 single point with band energies (20 atoms, 36 k-points, bands at 7 k-points, spin-polarised): 41 min on 16 vCPUs (Intel Xeon)."]}}